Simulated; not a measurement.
{"formula": "GaN", "space_group": "P6_3mc", "property": "point defect", "of": {"defect": "As on Ga's site"}, "method": {"name": "r²SCAN supercell at one k-point, searched from several starting structures in PBEsol, corrected for its size, and set against HSE06's band edges, with the energies of the states that are stable or nearly so from a larger supercell of 140 atoms", "program": "VASP 6.6.1, with our DFT code for the band edges and the permittivity, and pydefect 0.10.1 for the correction", "known_error": "This sort of defect wasn't checked systematically, but donors' levels deeper than 0.1 eV were 0.4 eV from measured ones on average, and anion vacancies' 0.6 eV; formation energies were 0.5 eV off for Schottky and Frenkel pairs, nearly all in halides, and a like calculation of neutral oxygen vacancies was 0.8 eV off; those tests had no larger supercell."}, "notes": ["Charges from +2 to 0 were calculated, in a supercell of 72 atoms whose images lie 9.5 Å apart. There, at one mean-value k-point, away from Γ, VASP relaxed eleven defect structures with PBEsol, and then, with r²SCAN, the best at each charge that the defect held. A relaxation stops, often at its first step in the second functional, once it is predicted to gain under 4 meV more in the first or 8 meV in the second, and that gain is counted. One that runs out of steps may have up to 50 meV left. The size correction (after Kumagai and Oba) uses a static permittivity of 9.6 to 10.6 by axis.", "The remaining notes are on the crystal's structure and ground state.", "The gap in r²SCAN is typically 20 to 30% too narrow, by our tests."], "caution": "Some of these results are doubtful; see the notes after them.", "structure": {"cell": {"a": 3.183, "c": 5.183}, "sites": [["Ga", "2b", "1/3", "2/3", 0], ["N", "2b", "1/3", "2/3", 0.3768]], "relaxed_in": "r²SCAN", "starting_structure": "a calculated one from the Materials Project"}, "values": {"host_band_gap_eV": 3.2, "stable_charges": null, "transition_levels": [{"charges": "+2/+1", "above_valence_band_eV": null, "below_conduction_band_eV": null}], "formation_energy_with_fermi_level_at_valence_band_top_eV": {"+2": -0.43, "+1": null}, "formation_energy_with_fermi_level_in_mid_gap_eV": 2.77, "growth_for_these_energies": {"favours_the_defect": "most", "chemical_potentials_from_elements_at_0_K_eV": {"As": -0.63, "Ga": -0.28}, "in_equilibrium_with": ["N₂ gas at 1000 K and 1 bar", "solid GaAs from the Materials Project"]}}, "ground_state": {"method": "r²SCAN", "program": "our DFT code", "energy_above_hull_meV_per_atom": 0, "magnetic_order": "none"}, "notes_on_the_results": {"notes": ["Aligned by the mean electrostatic potential, HSE06's valence-band top lies 0.56 eV below r²SCAN's, and its conduction-band bottom 0.30 eV above r²SCAN's, whose gap is 2.34 eV with the supercell's settings. Unless it is said below, a deep level stays put while those edges move, so its depth changes by that edge's shift.", "With r²SCAN, VASP also relaxed the states that are stable or nearly so in a larger supercell, of 140 atoms whose images lie 12.2 Å apart, and corrected them likewise. That changed their energies by −0.13 eV at +2 and +0.04 eV at 0. The results include those changes, while the structures and any other state's energy are the first cell's. Counting from the valence-band top, the first cell alone gave (+2/0) unsettled at 2.59 eV. A still larger cell might move the formation energy by up to as much again, either way.", "The level (+2/+1) isn't settled: at a charge of +1, the search for a trapped electron found only one that has at most a quarter of its orbital on any one atom, and whose depth this method can't give. Such a carrier can still be a small polaron that one atom shares with its neighbours. By r²SCAN or r²SCAN+rVV10, with the self-interaction taken out, most that we examined had over two thirds of their orbital on seven atoms. Whatever that state's energy, the charges +2 and 0 cross 2.67 eV above the valence-band top and 0.53 eV below the conduction-band bottom.", "At a charge of +2, it has 4 N at 1.83 Å, where Ga had 4 N at 1.95 Å. At a charge of 0, it has 3 N at 1.94 Å, where Ga had 4 N at 1.95 Å (of which 1 N is now 2.73 Å away), and one N atom has moved 0.8 Å away from the defect's site.", "No run was made at a negative charge, since the search stops where PBEsol shows no level of the defect's own for more electrons, so such a state isn't ruled out.", "These further numbers aren't settled. A state at a charge of +1 isn't counted, since a carrier might trap itself more deeply. If it is counted, then by r²SCAN's own states, at +2, +1 and 0, the metastable (+2/+1) lies 0.39 eV below the conduction-band bottom. At a charge of +1 the search for a trapped electron found one that is bound by 0.76 eV, but only 24% of it lies on its leading atom. The distortion that traps the electron costs 0.98 eV, so that its light would peak at 1.46 eV.", "Whether a charge more negative than +1 is stable isn't known, since that turns on an energy that this method can't give.", "These numbers aren't settled, and are only for information. The charges that came out stable are +2 and 0. With the Fermi level at the valence-band top, the formation energy came out at 2.66 eV or less at a charge of +1 and 4.91 eV at 0. A bound isn't a run's energy, but that of the next charge with a weakly bound carrier added. Counted from the valence-band top, the runs put the level (+2/0) at 2.67 eV.", "N₂ is taken as no richer than at 1000 K and 1 bar, and all else is at 0 K. With the Fermi level less than 0.21 eV above the valence-band top its energy is below zero, so it would form until it had pushed the Fermi level back.", "Only the nearest neighbours are listed, so longer bonds may be left out. HSE06 often makes so wide a gap too narrow, by a few tenths of an eV or, in the widest, by over 2 eV, so levels may lie further from one edge or both than is given, and one just inside the true gap may be missed. The edges' error also passes into the formation energies of charged states, and of those with a shallow or localised carrier.", "No functional gave this defect settled charges or levels, so there are none to compare.", "Across a series of dopants on Ga's site in this crystal, r²SCAN, HSE06 and DD-RSH-CAM mostly agree on the trend of the levels that all three give as values. Among 13 dopants, 24 pairs of those levels have the same charges and lie at least 5% of the gap apart in some functional, and all three put 23 of these pairs in the same order. That leaves out any level that one of them doesn't settle, on which they may agree less. On whether a dopant can turn positive, negative, both or neither anywhere in the gap, they agree for 11 of the 13 whose stable charges all three give."]}, "run_times": {"this_property": ["Our DFT code, r²SCAN single point (4 atoms, 245 k-points): 5 s on 4 vCPUs (AMD EPYC).", "Our DFT code, HSE06 single point (4 atoms, 245 k-points): 9 s on 16 vCPUs (AMD EPYC).", "Our DFT code, r²SCAN single point with band energies (4 atoms, 486 k-points, bands at 4 k-points): 3 s on 4 vCPUs (AMD EPYC).", "Our DFT code, r²SCAN DFPT Γ-point phonons, permittivity and Born charges with their ground state (4 atoms, 486 k-points, further k-points of its own for the field's response): 17 s on 4 vCPUs (AMD EPYC).", "pydefect, finite-size charge corrections, 13 runs: 2 to 4 s each on 4 vCPUs (AMD EPYC), summing to 31 s.", "Its runs, timed or not, include those on the perfect crystal, and any on an element, but not those behind its hull of competing phases."]}}